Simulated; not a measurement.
{"formula": "SnGeSe2", "space_group": "Pmn2_1", "property": "spontaneous polarisation and its reversal", "method": {"name": "r²SCAN+rVV10, with a search for a non-polar structure from which the Berry phase could be followed, at 0 K", "program": "The DFT code, with our own scripts for that search", "known_error": "In our tests on eight crystals a second program repeated the reference's energy within about 4 meV per atom, but those references all had sound paths to their crystals, and lay less than 200 meV per atom above them."}, "notes": ["The reference was relaxed with its symmetry held, and is given with its own axes, origin and order of sites.", "References were sought only in the crystal's primitive cell. An antipolar order that needs a larger cell wasn't tried, and could lie far lower, even below the crystal.", "Where a cation has a lone pair, as Pb, Bi and Sn can, r²SCAN can greatly overstate the polar distortion, as it did in PbTiO₃ and Sn₂P₂S₆.", "Spin–orbit coupling, which the path leaves out, may narrow the gap along it, and if it closes the gap the polarisation doesn't hold."], "caution": "Some of these results are doubtful; see the notes after them.", "values": {"spontaneous_polarisation_μC_per_cm2": null, "switching_barrier_upper_bound_meV_per_atom": null, "polar_well_depth_upper_bound_meV_per_atom": 43.8, "ideal_switching_field_upper_bound_MV_per_cm": null, "reference_energy_above_the_crystal_meV_per_atom": 43.8, "reference_structure": {"space_group": "Pmmn", "origin_choice": 2, "cell": {"a": 4.109, "b": 4.144, "c": 11.572}, "sites": [["Sn", "2a", 0.25, 0.25, 0.1318], ["Ge", "2b", 0.25, 0.75, 0.6088], ["Se", "2a", 0.25, 0.25, 0.8965], ["Se", "2b", 0.25, 0.75, 0.3946]]}}, "structure": {"cell": {"a": 3.957, "b": 11.177, "c": 4.582}, "sites": [["Sn", "2a", 0, 0.1385, 0], ["Ge", "2a", 0, 0.6231, 0.2657], ["Se", "2a", 0, 0.4015, 0.4047], ["Se", "2a", 0, 0.8943, 0.9075]], "relaxed_in": "r²SCAN+rVV10", "starting_structure": "a calculated one from the Open Quantum Materials Database"}, "ground_state": {"method": "r²SCAN+rVV10", "program": "dft", "energy_above_hull_meV_per_atom": 23, "magnetic_order": "none"}, "notes_on_the_results": {"notes": ["No firm polarisation or barrier is given. The reference is a non-polar structure halfway to the reversed crystal, but it has no gap, or one under 0.15 eV, in r²SCAN+rVV10 (whose gaps are usually too narrow). Followed across the little gap that is left, its path gives a polarisation of 5.6 μC/cm² along −c and a barrier of 44.1 meV per atom, which are too unsure to be given as values. Each atom is taken straight to a nearby place of its kind in the reversed copy, so routes on which a group turns far, and most on which layers slide, aren't tried.", "The search went on to far references, which take a large shear, or a shift of over 1.2 Å for some atom or 0.56 Å as a root mean square, but any that DFT was given couldn't be relaxed, or changed too far as it relaxed.", "The remaining notes are on the crystal's structure and ground state.", "At its size, the gap in r²SCAN+rVV10 is typically 20 to 40% too narrow, by our tests, and can be under half the real one."]}, "run_times": {"this_property": ["r²SCAN+rVV10 relaxation, 9 runs (8 atoms): from 6 s (100 k-points, 2 steps) to 35 s (100 k-points, 19 steps) on 16 vCPUs, summing to 2.9 min.", "r²SCAN+rVV10 single point with band energies (8 atoms, 120 k-points, bands at 145 k-points): 11 s on 16 vCPUs (AMD EPYC).", "r²SCAN+rVV10 single point with band energies, 5 runs (8 atoms, 120 k-points): from 15 s (bands at 10 k-points) to 22 s (bands at 41 k-points) on 4 vCPUs (Intel Xeon), summing to 99 s.", "r²SCAN+rVV10 single point with Berry-phase polarisation, 7 runs (8 atoms, 243 k-points): 29 to 43 s each on 4 vCPUs (Intel Xeon), summing to 3.8 min.", "The learned potential PET-OMat, screening of polarisation-switching paths (8 atoms, 2 paths): 11 s on 4 vCPUs (Intel Xeon).", "Together these used 72 vCPU-minutes."]}}